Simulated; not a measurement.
{"formula": "Cs2V3O8", "space_group": "P4bm", "property": "orbital make-up of the electronic states", "method": {"name": "r²SCAN+U (U = 1 eV on V), with Löwdin's projections of the states", "program": "our DFT code", "known_error": "In our tests on eleven compounds of Cr to Ni, VASP's U, which acts on other orbitals than our DFT code's, gave the d states 1 to 9 points more of the valence edge, in one made the lowest empty state another band's, and moved the d states' centre up by up to 0.4 eV and the anion's p down by up to 0.6 in the five where those were compared, while another choice of orbitals often changes a share by 10 to 60% of itself."}, "notes": ["Our DFT code projects the states on free atoms' orbitals, made orthogonal by Löwdin's method, and our own script averages over energy, so counts and shares are approximate.", "A shell's centre is the mean energy of the middle 80% of its filled states, over all its element's atoms, and its marks are the means around their 10% and 90% points. Its count includes its share of the bonds, so a formally empty shell has one too.", "What a shell has below the lowest energy that is counted, as in the 2s bands of N, O and F, is left out, so its count can be short.", "Energies are from the valence-band top, and states are counted down to −12 eV, or −17 for Cs 5p. A shell may have gaps between its marks, so its centre is a mean and needn't be a level. Weight in a distant band can pull a mark far out, and the centre too.", "The U lowers the filled states of the shell that it acts on and raises the empty ones, so these figures depend on its size.", "The shares of the highest filled and the lowest empty state are means over any states that are degenerate with them. Those within 0.3 eV can differ, since a flatter band nearby can outweigh that state.", "The rest of the states lies in shells that aren't named, such as most elements' outer s, or in no orbital, as between the atoms. Most metals' empty p shells aren't projected on, so their neighbours' counts and shares take in part of that weight.", "The empty d shell of Cs isn't projected on, so the other atoms' shares take in part of that weight.", "These states are calculated without spin–orbit coupling, which would split Cs 5p.", "The remaining notes are on the crystal's structure and ground state.", "r²SCAN+U can choose the wrong magnetic order, or give one to a crystal that really has none.", "A U can give moments to a compound with one d electron that really has none, as it does the metal SrVO₃, and VO₂, whose ions really pair."], "caution": "The crystal's structure or ground state is in some doubt; see the notes after the results.", "structure": {"cell": {"a": 8.92, "c": 6.088}, "sites": [["Cs", "4c", 0.171, 0.671, 0], ["V", "2a", 0, 0, 0.4744], ["V", "4c", 0.3667, 0.8667, 0.4772], ["O", "2a", 0, 0, 0.7376], ["O", "2b", 0.5, 0, 0.3704], ["O", "4c", 0.3709, 0.8709, 0.745], ["O", "8d", 0.0839, 0.1933, 0.3786]], "relaxed_in": "r²SCAN+U (U = 1 eV on V)", "starting_structure": "a measured one from the Crystallography Open Database"}, "values": {"filled_shells": {"Cs 5p": {"electrons_per_atom": 6.0, "centre_eV": -7.67, "lower_mark_eV": -7.9, "upper_mark_eV": -6.7}, "V 3d": {"electrons_per_atom": 3.0, "centre_eV": -4.48, "lower_mark_eV": -5.7, "upper_mark_eV": -1.6}, "O 2p": {"electrons_per_atom": 4.8, "centre_eV": -3.79, "lower_mark_eV": -5.5, "upper_mark_eV": -2.4}}, "shares_within_0.3_eV_of_the_valence_band_top_percent": {"V 3d": 78, "O 2p": 21, "the rest": 2}, "shares_within_0.3_eV_of_the_conduction_band_bottom_percent": {"V 3d": 74, "O 2p": 23, "the rest": 3}, "shares_of_the_highest_filled_state_percent": {"V 3d": 77, "O 2p": 21, "the rest": 2}, "shares_of_the_lowest_empty_state_percent": {"V 3d": 69, "O 2p": 26, "the rest": 5}, "other_spins_edge_below_the_valence_band_top_eV": 1.95, "other_spins_edge_above_the_conduction_band_bottom_eV": 0.04, "top_and_bottom_have_opposite_spins": false}, "ground_state": {"method": "r²SCAN+U", "program": "our DFT code", "energy_above_hull_meV_per_atom": 0, "magnetic_order": "ferromagnetic", "kind_of_order_is_decided_in_this_method": false}, "notes_on_the_results": {"notes": ["The highest energy at which Cs 5p holds most of the states is −7.44 eV, and the next band begins 1.50 eV above that.", "The remaining notes are on the crystal's structure and ground state.", "The magnetic order is undecided, since the lowest states are too close to rank with confidence.", "The electrons with a U may settle in several states, and this is the lowest that a search found in this cell."]}, "run_times": {"this_property": ["Our DFT code, r²SCAN+U single point with density of states (26 atoms, 36 k-points, 441-point k-mesh for the density of states, spin-polarised): 2.2 min on 16 vCPUs (AMD EPYC)."]}}